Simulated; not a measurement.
{"stack_from_the_bottom_up": "W(110) | NbSi2(0001)", "subject": "The electrical resistance and the adhesion of a clean, sharp join of two conductors, as at the floor of a via in a chip's wiring.", "series": ["Sharp joins with W(110) (what changes is the other conductor, and with it the match of the lattices)", "Sharp joins with NbSi2(0001) (what changes is the other conductor, and with it the match of the lattices)"], "method": {"structure": "Plane-wave PAW r²SCAN in our DFT code, at 0 K, with a smooth cutoff centred on 450 eV and no spin–orbit coupling. The slab has 115 atoms and 79 Å², with vacuum beyond it and a dipole correction. Its crystals share one plane lattice, at which each bulk was relaxed along the normal. Each lead's outer planes keep that bulk's spacing, and the upper ones move as one block. The rest was relaxed with 12 k-points in the plane and 0.2 eV of Gaussian smearing, without spin.", "search": "The learned potentials PET-MAD-XS and PET-MAD proposed forms, in 360 relaxations and short anneals. Those varied each crystal's translation and twin, and the number of each lead's atoms at its face (by whole formula units), which come from or go to its bulk. 2 of 2 independent searches ended within 0.01 J/m² of PET-MAD's lowest. r²SCAN relaxed 2 forms, and the lowest that kept both leads' crystals whole is given. The faces, their terminations and orientation, and the repeat were chosen, and not searched. The interfaces were kept sharp, so mixing and reaction weren't tried.", "resistance": "Landauer transmission at zero bias between two semi-infinite perfect crystals, from plane-wave PAW DFT in our DFT code, in r²SCAN, PBEsol, LAK (the meta-GGA of Lebeda, Aschebrock and Kümmel) and PBEsol+SOC (with spin–orbit coupling), all on one structure. The junction's potential comes from a slab of 278 atoms, with about 15 Å or more of each crystal, k-points that span 38 Å or more, a Gaussian smearing of 0.1 eV and no search for lower electronic states. Each crystal's potential comes from a bulk run of its own. The plane waves fade out smoothly around 330 eV in r²SCAN, 330 eV in PBEsol, 570 eV in LAK and 330 eV in PBEsol+SOC. The conductance per area, G, is averaged over the electrons' energies at 300 K, with the atoms at rest, and is summed over 62 inequivalent k-points in r²SCAN, on a fixed mesh of 12×10. With G₁ and G₂ the perfect crystals' ballistic conductances, the specific resistance is 1/G − (1/G₁ + 1/G₂)/2, a formula that takes the arriving electrons' directions to be randomised. 1 fΩ m² is 10⁻¹⁵ Ω m².", "adhesion": "The work of adhesion parts two materials. A bare lead is left with a perfect, pure face, for which any atoms come from or go to its bulk. Each half keeps the stack's plane lattice, and was shaken and relaxed by r²SCAN, with no search for reconstructions. The energies are single points with 22 k-points and 0.15 eV of smearing, extrapolated to none, each with a search for lower electronic states, which tries other magnetic orders in r²SCAN only. PBEsol and RPBE use r²SCAN's structures, scaled evenly to their own mean volume of the two leads."}, "checks_and_errors": {"resistance": "This method missed its lab check. On sharp joins of 27 pairs of elemental metals, the main method differed from the resistances measured in cold, mostly sputtered multilayers by a factor of 1.8 on average, with 16 too high, and several off by over threefold. A magnet counted by a quarter of the sum of its two spins' resistances. Without the 4 pairs that mix most in those samples the mean factor was 1.6. Where two pairs' measurements differ by over 75%, it ordered them rightly 83% of the time. Through a layer of h-BN it was many orders of magnitude under the one measurement, whose transferred sheet may not have been in clean contact. We found no usable measurement for a conducting liner, a residue or a compound's join. As a second code, SIESTA with TBtrans repeated 88 of our smaller junctions in PBEsol, on the same structures and by the same formula. Of those, 53 had a liner or residue, and 81 were drawn at random. It gave no result on 2 more. It hadn't finished 2 more. Our DFT code's whole resistance differed from SIESTA's by a median 1.9%, and by at most 17%.", "adhesion": "Works of adhesion missed our lab check, on 12 similar pairs, nearly all with Cu. Clean cells at 0 K differed from the measurements, most of which were made hot, by 99% of their size on average (10 too high).", "our_tests_of_these_stacks": "In 12 stacks, longer leads with refined k-points moved the resistance by under 4%, but by 9% through graphene. In eight, denser k-points moved the work by under 1%. Relaxing 4 Å more of each lead moved the work by up to 3%, and the resistance by up to 4% in six joins and by 5, 9 and 21% through three crystalline films. In 12 joins drawn at random, a search of twice the effort from another seed found a form over 0.01 J/m² lower once, by 0.02 J/m². Another orientation can change both values far more. ", "limits": "A real join is often rough, mixed or contaminated. A small repeat has no widely spaced misfit dislocations, and fixes the crystals' orientation and strain."}, "layers_in_r²SCAN": {"lower W": {"crystal": "bcc", "surface_cells": 11, "principal_strains_in_the_plane_percent": [2.1, -1.1], "strain_along_the_normal_percent": -0.4}, "upper NbSi2": {"crystal": "C40", "surface_cells": 4, "principal_strains_in_the_plane_percent": [1.1, -2.1], "strain_along_the_normal_percent": 0.2, "least_angle_between_its_closest_rows_and_those_of_the_crystal_below_deg": 11}, "atoms_added_to_the_lower_and_the_upper_lead's_perfect_face": [0, 0]}, "resistance": {"by_method": {"r²SCAN": {"specific_resistance_fOhm_m2": 2.84, "conductance_per_fOhm_m2": 0.2042, "perfect_crystal's_ballistic_conductance_per_fOhm_m2": {"lower W": 0.795, "upper NbSi2": 0.351}, "percent_of_channels_reflected": {"lower W": 74.3, "upper NbSi2": 41.8}, "percent_that_must_reflect_for_want_of_a_channel_at_the_same_wavevector_of_this_cell": {"lower W": 56.0, "upper NbSi2": 1.0}, "change_in_the_resistance_on_every_other_k_point_percent": 1.4}, "PBEsol": {"specific_resistance_fOhm_m2": 2.68, "conductance_per_fOhm_m2": 0.2156, "perfect_crystal's_ballistic_conductance_per_fOhm_m2": {"lower W": 0.869, "upper NbSi2": 0.361}, "percent_of_channels_reflected": {"lower W": 75.2, "upper NbSi2": 40.3}, "percent_that_must_reflect_for_want_of_a_channel_at_the_same_wavevector_of_this_cell": {"lower W": 59.0, "upper NbSi2": 1.0}, "change_in_the_resistance_on_every_other_k_point_percent": 2.7}, "LAK": {"specific_resistance_fOhm_m2": 3.06, "conductance_per_fOhm_m2": 0.191, "perfect_crystal's_ballistic_conductance_per_fOhm_m2": {"lower W": 0.692, "upper NbSi2": 0.344}, "percent_of_channels_reflected": {"lower W": 72.4, "upper NbSi2": 44.5}, "percent_that_must_reflect_for_want_of_a_channel_at_the_same_wavevector_of_this_cell": {"lower W": 50.0, "upper NbSi2": 0.0}, "change_in_the_resistance_on_every_other_k_point_percent": 0.3}, "PBEsol+SOC": {"specific_resistance_fOhm_m2": 2.88, "conductance_per_fOhm_m2": 0.2024, "perfect_crystal's_ballistic_conductance_per_fOhm_m2": {"lower W": 0.741, "upper NbSi2": 0.36}, "percent_of_channels_reflected": {"lower W": 72.7, "upper NbSi2": 43.7}, "percent_that_must_reflect_for_want_of_a_channel_at_the_same_wavevector_of_this_cell": {"lower W": 52.0, "upper NbSi2": 0.0}, "change_in_the_resistance_on_every_other_k_point_percent": 1.9}}, "range_across_methods_as_percent_of_their_mean": 13.3, "what_it_adds_to_a_via_of_10_by_10_nm_in_r²SCAN_ohm": 28.4, "specific_resistance_if_the_join_scattered_every_electron_at_random_from_r²SCAN's_leads_fOhm_m2": 2.05}, "adhesion": {"lower W | upper NbSi2": {"work_of_adhesion_J_m2": {"r²SCAN": 4.47, "PBEsol": 4.71, "RPBE": 3.9}, "work_functions_of_the_parted_faces_in_r²SCAN_eV": {"lower half": 4.79, "upper half": 4.08}}}, "with_copper_for_comparison": {"Cu(111) | W(110)": {"specific_resistance_fOhm_m2": {"r²SCAN": 3.02, "PBEsol": 2.52, "LAK": 4.1, "PBEsol+SOC": 2.96}, "work_of_adhesion_J_m2": {"r²SCAN": 3.84, "PBEsol": 4.06, "RPBE": 3.1}}, "Cu(111) | NbSi2(0001)": {"specific_resistance_fOhm_m2": {"r²SCAN": 5.0, "PBEsol": 4.73, "LAK": 5.19}, "work_of_adhesion_J_m2": {"r²SCAN": 3.26, "PBEsol": 3.48, "RPBE": 2.56}}}, "bonds_and_charges_in_r²SCAN": {"lower W | upper NbSi2": {"spacing_of_the_two_first_layers_A": 2.3, "their_ranges_of_heights_A": [0.14, 0.29], "pairs_of_the_two_materials": {"W-Si": {"shortest_A": 2.48, "within_3.07_A": {"per_nm2": 22.8, "mean_A": 2.7}}, "W-Nb": {"shortest_A": 2.66, "within_3.48_A": {"per_nm2": 17.8, "mean_A": 3.07}}}, "atoms_at_the_interface": {"lower W": {"W": {"atoms": 11, "mean_bader_charge_e": 0.02}}, "upper NbSi2": {"Nb": {"atoms": 4, "mean_bader_charge_e": 0.85}, "Si": {"atoms": 8, "mean_bader_charge_e": -0.47}}}}, "the leads' deeper relaxed planes": {"lower W": {"W": {"atoms": 22, "mean_bader_charge_e": 0.01}}, "upper NbSi2": {"Nb": {"atoms": 8, "mean_bader_charge_e": 0.9}, "Si": {"atoms": 16, "mean_bader_charge_e": -0.45}}}, "net_bader_charge_e_per_nm2": {"lower W": 0.4, "upper NbSi2": -0.4}}, "structure": {"about": "The relaxed slab. Its first 22 atoms and its next 24 are perfect crystal, which the lower and the upper lead continue.", "cell_A": [[8.2687, 0.0, 0.0], [0.3049, 9.5381, 0.0], [0.0, 0.0, 34.0]], "atoms_A": [["W", 6.069, 1.734, 8.732], ["W", 6.904, 4.335, 8.732], ["W", 7.739, 6.937, 8.732], ["W", 0.0, 0.0, 8.732], ["W", 0.835, 2.601, 8.732], ["W", 1.67, 5.203, 8.732], ["W", 2.505, 7.804, 8.732], ["W", 3.035, 0.867, 8.732], ["W", 3.869, 3.468, 8.732], ["W", 4.704, 6.07, 8.732], ["W", 5.539, 8.671, 8.732], ["W", 7.586, 2.168, 6.5], ["W", 0.152, 4.769, 6.5], ["W", 0.987, 7.37, 6.5], ["W", 1.517, 0.434, 6.5], ["W", 2.352, 3.035, 6.5], ["W", 3.187, 5.636, 6.5], ["W", 4.022, 8.237, 6.5], ["W", 4.552, 1.301, 6.5], ["W", 5.387, 3.902, 6.5], ["W", 6.222, 6.503, 6.5], ["W", 7.056, 9.105, 6.5], ["Nb", 0.224, 7.104, 24.359], ["Nb", 4.282, 4.719, 24.359], ["Nb", 0.072, 2.335, 24.359], ["Nb", 4.435, 9.488, 24.359], ["Si", 1.552, 4.661, 24.356], ["Si", 5.61, 2.276, 24.356], ["Si", 1.705, 9.43, 24.356], ["Si", 5.763, 7.045, 24.356], ["Si", 2.954, 7.162, 24.356], ["Si", 7.012, 4.778, 24.356], ["Si", 2.802, 2.393, 24.356], ["Si", 6.86, 0.008, 24.356], ["Nb", 2.253, 5.911, 26.543], ["Nb", 6.311, 3.527, 26.543], ["Nb", 2.101, 1.142, 26.543], ["Nb", 6.464, 8.296, 26.543], ["Si", 5.076, 5.922, 26.547], ["Si", 0.865, 3.538, 26.547], ["Si", 4.923, 1.153, 26.547], ["Si", 1.018, 8.307, 26.547], ["Si", 7.699, 5.9, 26.547], ["Si", 3.489, 3.516, 26.547], ["Si", 7.547, 1.131, 26.547], ["Si", 3.641, 8.285, 26.547], ["W", 1.528, 0.503, 15.419], ["W", 2.298, 3.113, 15.492], ["W", 3.186, 5.654, 15.357], ["W", 4.056, 8.22, 15.426], ["W", 4.511, 1.312, 15.426], ["W", 5.382, 3.879, 15.356], ["W", 6.271, 6.421, 15.494], ["W", 7.048, 9.036, 15.433], ["W", 7.474, 2.091, 15.363], ["W", 0.151, 4.763, 15.48], ["W", 3.037, 0.878, 13.205], ["W", 3.854, 3.476, 13.183], ["W", 4.716, 6.059, 13.185], ["W", 5.536, 8.657, 13.213], ["W", 6.055, 1.712, 13.169], ["W", 6.902, 4.331, 13.19], ["W", 7.751, 6.925, 13.212], ["W", 0.0, -0.002, 13.19], ["W", 0.823, 2.61, 13.205], ["W", 1.667, 5.206, 13.191], ["W", 2.515, 7.823, 13.172], ["W", 4.549, 1.296, 10.967], ["W", 5.385, 3.899, 10.963], ["W", 6.225, 6.501, 10.971], ["W", 7.059, 9.094, 10.972], ["W", 7.585, 2.165, 10.968], ["W", 0.152, 4.769, 10.966], ["W", 0.987, 7.372, 10.97], ["W", 1.513, 0.442, 10.971], ["W", 2.347, 3.037, 10.97], ["W", 3.188, 5.639, 10.964], ["W", 4.024, 8.24, 10.969], ["Nb", 8.329, 7.114, 17.811], ["Nb", 4.277, 4.727, 17.783], ["Nb", 0.231, 2.326, 17.808], ["Nb", 4.446, 9.5, 17.832], ["Si", 1.57, 4.764, 17.584], ["Si", 5.725, 2.329, 17.549], ["Si", 1.588, 9.352, 17.786], ["Si", 5.586, 7.186, 17.777], ["Si", 2.87, 7.119, 17.566], ["Si", 6.981, 4.675, 17.562], ["Si", 2.968, 2.255, 17.747], ["Si", 6.96, 0.07, 17.839], ["Nb", 2.248, 5.902, 19.888], ["Nb", 6.318, 3.542, 19.883], ["Nb", 2.108, 1.134, 19.962], ["Nb", 6.458, 8.304, 19.98], ["Si", 5.074, 5.926, 19.951], ["Si", 0.884, 3.559, 19.94], ["Si", 4.969, 1.161, 19.968], ["Si", 1.002, 8.271, 19.975], ["Si", 7.681, 5.885, 19.949], ["Si", 3.492, 3.51, 19.943], ["Si", 7.567, 1.175, 19.981], ["Si", 3.598, 8.283, 19.964], ["Nb", 4.358, 7.095, 22.162], ["Nb", 0.149, 4.718, 22.16], ["Nb", 4.205, 2.347, 22.161], ["Nb", 0.3, 9.489, 22.163], ["Si", 1.639, 7.133, 22.159], ["Si", 5.699, 4.757, 22.149], ["Si", 1.487, 2.387, 22.162], ["Si", 5.541, 0.007, 22.172], ["Si", 2.867, 4.681, 22.148], ["Si", 6.926, 2.309, 22.16], ["Si", 3.023, 9.438, 22.167], ["Si", 7.078, 7.048, 22.169], ["W", 1.096, 7.445, 15.379]]}, "run_times": ["r²SCAN relaxation of a bulk crystal, in our DFT code (1 atoms): 5 s on 8 vCPUs (AMD EPYC).", "r²SCAN relaxation of a bulk crystal, in our DFT code (9 atoms): 19 s on 16 vCPUs (Intel Xeon).", "r²SCAN relaxation of the bulk crystals on their common plane lattice, in our DFT code (9 atoms): 110 s on 16 vCPUs (Intel Xeon).", "search for the stack's forms with the learned potentials PET-MAD-XS and PET-MAD, 2 runs (115 atoms): 456 to 613 s each on 16 vCPUs (AMD EPYC, Intel Xeon).", "r²SCAN relaxation of the stack, in our DFT code, 2 runs (114 to 115 atoms): 269 to 792 s each on 16 vCPUs (AMD EPYC, Intel Xeon).", "r²SCAN single point of a strained bulk crystal, in our DFT code (1 atoms): 81 s on 16 vCPUs (Intel Xeon).", "r²SCAN single point, in our DFT code (115 atoms): 2,118 s on 32 vCPUs (Intel Xeon).", "r²SCAN relaxation of one of the parted halves, in our DFT code, 2 runs (55 to 60 atoms): 166 to 221 s each on 16 vCPUs (AMD EPYC, Intel Xeon).", "r²SCAN single point, in our DFT code, 2 runs (55 to 60 atoms): 1,152 to 1,490 s each on 16 vCPUs (Intel Xeon).", "PBEsol relaxation of a bulk crystal, in our DFT code (1 atoms): 4 s on 8 vCPUs (AMD EPYC).", "PBEsol relaxation of a bulk crystal, in our DFT code (9 atoms): 12 s on 16 vCPUs (AMD EPYC).", "PBEsol single point, in our DFT code, 2 runs (55 to 60 atoms): 345 to 359 s each on 16 vCPUs (AMD EPYC, Intel Xeon).", "RPBE relaxation of a bulk crystal, in our DFT code (1 atoms): 5 s on 8 vCPUs (AMD EPYC).", "RPBE relaxation of a bulk crystal, in our DFT code (9 atoms): 26 s on 16 vCPUs (Intel Xeon).", "RPBE single point, in our DFT code, 2 runs (55 to 60 atoms): 264 to 961 s each on 16 vCPUs (AMD EPYC, Intel Xeon).", "PBEsol single point, in our DFT code (115 atoms): 666 s on 32 vCPUs (AMD EPYC 9755).", "RPBE single point, in our DFT code (115 atoms): 391 s on 32 vCPUs (AMD EPYC).", "r²SCAN transmission in our DFT code (278 atoms): 124 s on one H100.", "PBEsol transmission in our DFT code (278 atoms): 96 s on one H100.", "LAK transmission in our DFT code (278 atoms): 170 s on one H100.", "PBEsol+SOC transmission in our DFT code (278 atoms): 540 s on one H100."]}